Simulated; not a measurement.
{"formula": "AlN", "space_group": "F-43m", "property": "point defect", "of": {"defect": "Be on Al's site"}, "method": {"name": "r²SCAN supercell at one k-point, searched from several starting structures in PBEsol, corrected for its size, and set against HSE06's band edges", "program": "VASP 6.6.1, with our DFT code for the band edges and the permittivity, and pydefect 0.10.1 for the correction", "known_error": "Twenty-four acceptors' levels were 0.26 eV from measured ones on average, and mostly too deep, and localised holes were up to 0.8 eV too deep; formation energies were 0.5 eV off for Schottky and Frenkel pairs, nearly all in halides, and a like calculation of neutral oxygen vacancies was 0.8 eV off."}, "notes": ["Charges from +1 to −1 were calculated, in a supercell of 72 atoms whose images lie 9.8 Å apart. There, at one mean-value k-point, away from Γ, VASP relaxed eight defect structures with PBEsol, and then, with r²SCAN, the best at each charge that the defect held. A relaxation stops, often at its first step in the second functional, once it is predicted to gain under 4 meV more in the first or 8 meV in the second, and that gain is counted. One that runs out of steps may have up to 50 meV left. The size correction (after Kumagai and Oba) uses a static permittivity of 8.0.", "Aligned by the mean electrostatic potential, HSE06's valence-band top lies 0.68 eV below r²SCAN's, and its conduction-band bottom 0.06 eV below r²SCAN's, whose gap is 3.93 eV with the supercell's settings. Unless it is said below, a deep level stays put while those edges move, so its depth changes by that edge's shift.", "The remaining notes are on the crystal's structure and ground state.", "The gap in r²SCAN is typically 20 to 30% too narrow, by our tests."], "caution": "Some of these results are doubtful; see the notes after them.", "structure": {"cell": {"a": 4.37}, "sites": [["Al", "4a", 0, 0, 0], ["N", "4c", 0.25, 0.25, 0.25]], "relaxed_in": "r²SCAN", "starting_structure": "a calculated one from the Materials Cloud three-dimensional crystals database, as copied in the data set Massive Atomic Diversity"}, "values": {"host_band_gap_eV": 4.55, "stable_charges": [0, -1], "further_charges_may_be_stable": true, "transition_levels": [{"charges": "0/-1", "above_valence_band_eV": 1.57, "below_conduction_band_eV": 2.99, "kind": "hole localised at the defect"}], "formation_energy_with_fermi_level_at_valence_band_top_eV": {"0": 2.45, "-1": 4.02}, "formation_energy_with_fermi_level_in_mid_gap_eV": 1.74, "growth_for_these_energies": {"favours_the_defect": "most", "chemical_potentials_from_elements_at_0_K_eV": {"Be": -1.34, "Al": -2.18}, "in_equilibrium_with": ["N₂ gas at 1000 K and 1 bar", "solid Be₃N₂ from the Materials Project"]}, "unpaired_electrons": {"0": 1, "-1": 0}, "capture_of_a_carrier": {"charge_before": 0, "captures": "electron", "zero_phonon_line_eV": 2.99, "relaxation_energy_eV": 1.14, "mean_phonon_energy_meV": 64, "huang_rhys_factor": 17.9, "classical_barrier_to_nonradiative_capture_eV": 0.75, "emission_peak_if_radiative_eV": 1.85, "emission_width_at_300_K_eV": 0.69}}, "ground_state": {"method": "r²SCAN", "program": "our DFT code", "energy_above_hull_meV_per_atom": 24, "magnetic_order": "none"}, "notes_on_the_results": {"notes": ["At the level (0/−1) the hole is localised on a single N (one with 3 Al and 1 Be neighbours). Its energy is taken from the orbital that it empties, in the distorted cell with that orbital filled, since r²SCAN would spread it out, and moves with the valence-band top from r²SCAN to HSE06. It isn't known whether the defect can turn positive, since no starting structure put a second hole into the first one's distortion.", "At a charge of −1, it has 4 N at 1.83 Å, where Al had 4 N at 1.89 Å. At a charge of 0 the defect has the localised hole. 68% of its orbital is on one N. The N's bond to Be, of 1.83 Å, lengthens by 0.66 Å, and its 3 bonds to Al, of 1.87 Å, lengthen by 0.01 Å. The N moves 0.35 Å relative to those neighbours.", "At a charge of 0 the defect can capture an electron from the conduction-band bottom, which frees 2.99 eV. The atoms then move, by 1.9 amu^½ Å in mass-weighted distance, and give 1.14 eV to phonons, so the emission peaks at 1.85 eV. Of that relaxation, 0.23 eV is the correction for the cell's size, mostly for the ions' polarisation beyond it. The motion and its forces are only those within the cell. By the forces that set off that motion, the phonons' mean energy is 64 meV, and so the Huang–Rhys factor is 18. That makes the band 0.64 eV wide at half its height in the cold, and 0.69 eV at 300 K. The two states' parabolas cross 0.75 eV up, which is the classical barrier to capture without light. Any error in HSE06's gap passes into these energies. Stiff modes rule the phonons' mean energy, so the Huang–Rhys factor is a lower bound. In our tests in GaN, this method's emission peaks were 0.15 to 0.9 eV too low.", "With the Fermi level at the valence-band top, the formation energy is 3.46 eV at a charge of +1. By these runs that charge is never stable, and in a larger cell the defect may not keep it.", "N₂ is taken as no richer than at 1000 K and 1 bar, and all else is at 0 K. With the Fermi level less than 0.54 eV below the conduction-band bottom its energy is below zero, so it would form until it had pushed the Fermi level back.", "Only the nearest neighbours are listed, so longer bonds may be left out. HSE06 often makes so wide a gap too narrow, by a few tenths of an eV or, in the widest, by over 2 eV, so levels may lie further from one edge or both than is given, and one just inside the true gap may be missed. The edges' error also passes into the formation energies of charged states, and of those with a shallow or localised carrier.", "The remaining notes are on the crystal's structure and ground state.", "The crystal lies 24 meV per atom above another structure of this formula, a measured one (COD 9008860) in space group P6_3mc."]}, "run_times": {"this_property": ["Our DFT code, r²SCAN single point (2 atoms, 432 k-points): 3 s on 4 vCPUs (Intel Xeon).", "Our DFT code, HSE06 single point with band energies (2 atoms, 6×6×6 k-mesh, bands at 1 k-point): 2 s on 16 vCPUs (Intel Xeon).", "Our DFT code, r²SCAN single point with band energies (2 atoms, 10×10×10 k-mesh, bands at 4 k-points): 6 s on 4 vCPUs (Intel Xeon).", "Our DFT code, r²SCAN DFPT Γ-point phonons, permittivity and Born charges with their ground state (2 atoms, 432 k-points, further k-points of its own for the field's response): 6 s on 4 vCPUs (Intel Xeon).", "pydefect, finite-size charge corrections, 10 runs: 2 to 4 s each on 4 vCPUs, summing to 26 s.", "Its runs, timed or not, include those on the perfect crystal, and any on an element, but not those behind its hull of competing phases."]}}